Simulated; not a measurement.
{"formula": "SrPtO3", "space_group": "P6_3mc", "property": "relaxed structure and formation energy", "method": {"name": "r²SCAN", "program": "our DFT code", "known_error": "On oxides and halides in our tests, it missed measured formation enthalpies by 0.07 eV per atom and volumes by 1% on average. Its competing phases and elements may have used any of our builds. Put on one zero, their energies agreed within 0.13 meV per atom in nine of ten, but about one magnetic run in fifty ended in another state."}, "notes": ["A learned potential took the relaxation's first steps, and DFT finished it. No distortion of lower symmetry was looked for, except any that an order of spins or orbitals brings, so the crystal may be unstable against one.", "The values with spin–orbit coupling rest on a further run, with no atom moved. All the others leave it out. In our tests on six compounds, our DFT code and VASP differed by 0.01 eV per atom on average in the coupling's effect on the formation energy.", "The hull is built from a list of measured and predicted phases of these elements, in the same method. Most of those were relaxed by a learned potential and then loosely by DFT, which in a few left the potential's cell as it was.", "In our tests the cohesive energies of 22 transition metals missed by 0.4 eV per atom on average, and a compound carries its elements' errors in proportion.", "The formation energy is relative to fcc Sr (ferromagnetic in r²SCAN, unlike the real metal; the moments lower that metal by about 8 meV per Sr atom), fcc Pt and O₂ molecules.", "In our tests on compounds of Rh, Ir, Pd, Pt or Au with oxygen or a halogen, the gap in r²SCAN was typically 30 to 50% narrower than HSE06's, which may itself be too wide.", "With spin–orbit coupling a gap in r²SCAN is usually too narrow, so it needn't be nearer the real one than the gap without."], "values": {"formation_energy_eV_per_atom": -1.655, "energy_above_hull_meV_per_atom": 67, "cohesive_energy_eV_per_atom": 4.85, "band_gap_eV": 2.33, "gap_is_direct": false, "least_direct_gap_eV": 2.41, "density_g_per_cm3": 7.57, "volume_Å3_per_atom": 14.51, "magnetic_order": "none", "formation_energy_with_spin_orbit_eV_per_atom": -1.669, "band_gap_with_spin_orbit_eV": 2.18, "least_direct_gap_with_spin_orbit_eV": 2.27, "dimensions_of_bonding": 3, "is_polar": true, "nearest_neighbours_Å": {"Pt–O": 2.02, "Sr–O": 2.56}, "neighbours": {"Sr": "9 O (3 at 2.56 and 6 at 2.88 Å)", "Pt": "6 O (3 at 2.02 and 3 at 2.03 Å) [PtO₆ octahedron, angles 78 to 102°]", "O": "2 Pt at 2.02 and 2.03 Å (86° apart) and 3 Sr (1 at 2.56 and 2 at 2.88 Å)"}, "shortest_distances_of_other_pairs_Å": {"Pt–Pt": 2.77, "Sr–Pt": 3.22}, "lowest_mixture_of_other_formulas": [{"formula": "Sr2Pt3O8", "space_group": "C2/m", "share_of_atoms": 0.78, "formation_energy_eV_per_atom": -1.494, "structure_is_from": "Alexandria"}, {"formula": "Sr4PtO6", "space_group": "R-3c", "share_of_atoms": 0.22, "formation_energy_eV_per_atom": -2.488, "structure_is_from": "the Materials Project"}], "energy_above_that_mixture_meV_per_atom": 58}, "structure": {"cell": {"a": 5.498, "c": 5.543}, "sites": [["Sr", "2b", "1/3", "2/3", 0], ["Pt", "2a", 0, 0, 0.0983], ["O", "6c", 0.1552, 0.8448, 0.346]], "relaxed_in": "r²SCAN", "before_relaxation": {"source": "a calculated one from the Alexandria database", "space_group": "P6_3mc", "cell": {"a": 5.572, "c": 5.635}, "sites": [["Sr", "2b", "1/3", "2/3", 0], ["Pt", "2a", 0, 0, 0.089], ["O", "6c", 0.1547, 0.8453, 0.3364]]}}, "notes_on_the_results": {"notes": ["Through its 9 O, Sr shares faces with 3 Pt, edges with 6 Sr and 3 Pt, and corners with 6 Sr and 3 Pt. Through its 6 O, Pt shares faces with 3 Sr and 2 Pt, edges with 3 Sr, and corners with 3 Sr.", "The crystal lies 67 meV per atom above another structure of this formula, one built by analogy with a form of CaPtO₃, in space group Cmcm. That structure has a formation energy of −1.721 eV per atom and 12.5 Å³ per atom, and is listed with 10 atoms in its primitive cell. On its own mesh of k-points, that structure's gap is 1.4 eV in r²SCAN.", "No moments survive from a start with parallel spins.", "The band gap is indirect, from M to a point near k = (0.5, 0, 0.44). The least direct gap lies at M. Here k is in the reciprocal axes of the conventional cell."]}, "run_times": {"relaxation_and_ground_state": ["The learned potential PET-MAD, first guess at the structure, which DFT may not use (10 atoms): 9 s on 4 vCPUs (AMD EPYC).", "Our DFT code, r²SCAN single point, 3 runs (10 atoms): from 9 s (4×4×4 k-mesh) to 15 s (80 k-points, spin-polarised) on 4 vCPUs (AMD EPYC), summing to 38 s.", "Our DFT code, r²SCAN relaxation (10 atoms, 80 k-points, 7 steps): 15 s on 4 vCPUs (AMD EPYC).", "Our DFT code, r²SCAN single point with band energies, 3 runs (10 atoms, 100 k-points): from 7 s (bands at 10 k-points) to 17 s (bands at 60 k-points) on 4 vCPUs (AMD EPYC), summing to 34 s.", "Our DFT code, r²SCAN+SOC single point with band energies (10 atoms, 4×4×4 k-mesh, bands at 10 k-points): 20 s on 4 vCPUs (AMD EPYC).", "Our DFT code, r²SCAN+SOC single point with band energies (10 atoms, 4×4×4 k-mesh, with a search for the band edges over many further k-points): 10 s on 16 vCPUs (AMD EPYC).", "Together these used 10 vCPU-minutes."]}}